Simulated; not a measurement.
{"formula": "Y6NiIr", "space_group": "Pmc2_1", "property": "electric field gradients and quadrupole couplings", "method": {"name": "r²SCAN", "program": "our DFT code", "known_error": "These runs use our DFT code's usual PAW data, as the ground state did."}, "notes": ["The gradients are for atoms at rest. Vzz is the tensor's principal value of largest size. A coupling is the size of eQVzz/h, for the isotope's tabulated quadrupole moment Q (Stone, IAEA, INDC(NDS)-0833, 2021). A site's number counts its element's sites in the structure's order.", "Spin–orbit coupling is left out, which can move the gradients at and beside Ir. In our tests it moved some heavy elements' by next to nothing, and Bi's in Bi₂Se₃ by over half.", "The gradients are those of the magnetic state, whose order, uneven filling of the orbitals or slight distortion can give a site a gradient or an asymmetry that the structure's symmetry forbids. Where it makes a site's atoms differ, the largest is given. An NQR line leaves out the hyperfine field of that order, which would split it."], "caution": "Some of these results are doubtful; see the notes after them.", "values": {"sites": {"Y1": {"Vzz_1e21_V_per_m2": -3.49, "asymmetry": 0.45}, "Y2": {"Vzz_1e21_V_per_m2": -6.01, "asymmetry": 0.12}, "Y3": {"Vzz_1e21_V_per_m2": -3.42, "asymmetry": 0.58}, "Y4": {"Vzz_1e21_V_per_m2": 5.18, "asymmetry": 0.55}, "Ni": {"Vzz_1e21_V_per_m2": 6.0, "asymmetry": 0.49, "isotope": "61Ni", "quadrupole_coupling_size_MHz": 23.5, "highest_NQR_line_MHz": 12.2}, "Ir": {"Vzz_1e21_V_per_m2": 27.6, "asymmetry": 0.64, "Vzz_axis": "at 20° to its shortest bond (to Y)", "isotope": "191Ir", "quadrupole_coupling_size_MHz": 545, "highest_NQR_line_MHz": 291}}}, "structure": {"cell": {"a": 9.606, "b": 6.392, "c": 7.037}, "sites": [["Y", "2a", 0, 0.1085, 0], ["Y", "2b", 0.5, 0.3879, 0.0741], ["Y", "4c", 0.1831, 0.4269, 0.3671], ["Y", "4c", 0.3158, 0.0688, 0.7109], ["Ni", "2a", 0, 0.3046, 0.6539], ["Ir", "2b", 0.5, 0.2021, 0.4213]], "relaxed_in": "r²SCAN", "starting_structure": "a guess, made by putting other elements into another crystal's structure, and relaxing or resizing it with learned potentials"}, "ground_state": {"method": "r²SCAN", "program": "our DFT code", "energy_above_hull_meV_per_atom": 8, "magnetic_order": "ferromagnetic"}, "notes_on_the_results": {"notes": ["By Löwdin's projections in our DFT code, Ir's d orbitals hold 8.17 electrons, and dxy + dx²−y² − (dxz + dyz)/2 − dz² is 0.00, with z along the axis of Vzz. These counts move charge from anions to cations, so they compare only between sites with like neighbours, and to about 0.03 electron. A positive imbalance makes Vzz more positive, but uneven p orbitals, which aren't counted, often outweigh it.", "The gradient at Ir is less sure than the known error says.", "The gradient at Ni is less sure than the known error says. In our repeats of gradients over 0.3 × 10²¹ V/m² that passed our other checks, our DFT code's and VASP's sizes differed by over a quarter at 17 of 48 sites of Ni, against 4% of the sites of most other elements.", "At Y1, Y2, Y3, Y4 and Ni, a coarser mesh of k-points may change the gradient by up to a quarter, or by 0.04 × 10²¹ V/m² where it is small.", "The remaining notes are on the crystal's structure and ground state.", "DFT often gives a metal weak moments that the real one lacks, so this one's may not be real."]}, "run_times": {"this_property": ["Our DFT code, r²SCAN single point with electric field gradients (16 atoms, 448 k-points, spin-polarised): 5.9 min on 16 vCPUs (Intel Xeon).", "Our DFT code, r²SCAN single point with electric field gradients on a coarser k-mesh as a check (16 atoms, 240 k-points, spin-polarised): 2.6 min on 16 vCPUs (Intel Xeon).", "Our DFT code, r²SCAN single point, 2 runs (16 atoms, 240 k-points, spin-polarised): 3.0 to 7.9 min each on 16 vCPUs (AMD EPYC).", "Together these used 5.2 vCPU-hours."]}}